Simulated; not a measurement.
{"formula": "Cs3Li2YBr9", "space_group": "P-3m1", "property": "magnetic ground state among collinear orders", "method": {"name": "r²SCAN+rVV10", "program": "dft", "known_error": "On oxides and halides that come out as metals without a U in our tests, it told rightly whether a magnet has a net moment or is an antiferromagnet in 25 of 44, and gave moments to 32 of 38 that have no magnetic order. Its competing phases and elements may have used any of our builds. Put on one zero, their energies agreed within 0.13 meV per atom in nine of ten, but about one magnetic run in fifty ended in another state."}, "notes": ["The moments are spins alone, and a site's is that within a sphere whose radius is about 0.4 of its atom's shortest bond.", "A label such as Br1 counts that element's sites, in the structure's order.", "Without a U, r²SCAN+rVV10 can turn an insulating oxide or halide with moments into a metal.", "r²SCAN+rVV10 can give a metal moments that are too large, or that the real one lacks, and can choose the wrong order."], "caution": "Some of these results are doubtful; see the notes after them.", "values": {"magnetic_order": "ferromagnetic", "kind_of_order_is_decided_in_this_method": false, "net_moment_μB_per_formula_unit": 0.98, "magnetisation_T": 0.024, "site_moments_μB": {"Br1": 0.2}, "spin_polarisation_at_fermi_level_percent": -65, "list_of_orders": [{"order": "parallel spins", "energy_meV_per_magnetic_atom": 0}, {"order": "spins opposed in all of the Br1–Br1 pairs at 9.54 Å", "energy_meV_per_magnetic_atom": 0.8}, {"order": "no moments", "energy_meV_per_magnetic_atom": 9.7}]}, "structure": {"cell": {"a": 7.636, "c": 9.537}, "sites": [["Cs", "1a", 0, 0, 0], ["Cs", "2d", "1/3", "2/3", 0.3286], ["Li", "2d", "1/3", "2/3", 0.8476], ["Y", "1b", 0, 0, 0.5], ["Br", "3e", 0.5, 0, 0], ["Br", "6i", 0.1699, 0.8301, 0.6687]], "relaxed_in": "r²SCAN+rVV10", "starting_structure": "a calculated one from the Alexandria database"}, "ground_state": {"method": "r²SCAN+rVV10", "program": "dft", "energy_above_hull_meV_per_atom": 52}, "notes_on_the_results": {"notes": ["By their coarse meshes of k-points, the list's energies can be several meV off.", "The polarisation is averaged over about 0.1 eV, and is negative since it favours the minority spin.", "The magnetic order is undecided, since the lowest states are too close to rank with confidence. One of them has opposed spins and no net moment, and the values are for another.", "No state is clearly lower than this one, of those found from five collinear starts. The list's distances and energies, per magnetic atom, are from rougher runs with fewer k-points, on the structure relaxed from parallel spins. With the full k-points, and relaxed only where that promised a gain, the best other state lies 0.2 meV per magnetic atom lower. That is so slight that parallel spins are shown by convention. The atoms that count as magnetic here are 1/3 of the Br.", "The ground state's Fermi level lies about 0.2 eV below a gap of about 4.5 eV, with 1 hole between them for every 15 atoms. The majority spin has a gap of 4.66 eV, with the Fermi level within 0.05 eV of its lower edge."]}}